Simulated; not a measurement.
{"formula": "Ca9CdO10", "space_group": "C2/m", "property": "point defect", "of": {"defect": "interstitial Ca"}, "method": {"name": "HSE06 supercell at one k-point, with the atoms held where r²SCAN left them after a search in PBEsol, and corrected for its size", "program": "VASP 6.6.1, with our DFT code for the band gap and the permittivities, and pydefect 0.10.1 for the correction"}, "notes": ["Charges from +2 to 0 were calculated, in a supercell of 60 atoms whose images lie 9.6 Å apart. There, at one mean-value k-point, away from Γ, VASP relaxed seven defect structures with PBEsol, and then, with r²SCAN, the best at each charge that the defect held. A relaxation stops, often at its first step in the second functional, once it is predicted to gain under 4 meV more in the first or 8 meV in the second, and that gain is counted. One that runs out of steps may have up to 50 meV left. The size correction (after Kumagai and Oba) uses a static permittivity of 14.3.", "Only its likeliest places were calculated, so a lower one may have been missed. Only the nearest neighbours are listed, so longer bonds may be left out.", "The remaining notes are on the crystal's structure and ground state.", "The gap in r²SCAN is typically 20 to 30% too narrow, by our tests."], "caution": "Some of these results are doubtful; see the notes after them.", "structure": {"cell": {"a": 5.859, "b": 16.909, "c": 5.859, "beta": 109.48}, "sites": [["Ca", "2a", 0, 0, 0], ["Ca", "4g", 0, 0.2006, 0], ["Ca", "4g", 0, 0.4008, 0], ["Ca", "4h", 0, 0.0994, 0.5], ["Ca", "4h", 0, 0.301, 0.5], ["Cd", "2d", 0, 0.5, 0.5], ["O", "4i", 0.2477, 0, 0.7522], ["O", "8j", 0.2481, 0.1006, 0.248], ["O", "8j", 0.2501, 0.1998, 0.75]], "relaxed_in": "r²SCAN", "starting_structure": "a guess, made by putting other elements into another crystal's structure, and relaxing or resizing it with learned potentials"}, "values": {"host_band_gap_eV": 5.09, "stable_charges": [2, 0], "further_charges_may_be_stable": true, "transition_levels": [{"charges": "+2/0", "above_valence_band_eV": 4.24, "below_conduction_band_eV": 0.85}]}, "ground_state": {"method": "r²SCAN", "program": "our DFT code", "energy_above_hull_meV_per_atom": 0, "magnetic_order": "none"}, "notes_on_the_results": {"notes": ["VASP then ran HSE06 on three of the defect's structures and on the perfect cell, with the atoms held. Those are the states that were stable in r²SCAN or might become so, and the hybrid hasn't tested any other charge. The valence-band top is the perfect cell's highest level, moved by r²SCAN's step from its k-point to the true top, and the gap of 5.1 eV is HSE06's by our DFT code.", "As the Fermi level rises through the gap, the defect's charge goes from +2 to 0. (+2/0) lies 4.24 eV above the valence-band top and 0.85 eV below the conduction-band bottom. It takes more than one electron at once (negative U), and there the charge +1 lies 0.22 eV higher. No negative state was found to be stable in the gap.", "Counting from the valence-band top, the study from r²SCAN's energies, in the same gap, has (+2/+1) at 3.86 eV; (+1/0) unsettled at 4.61 eV. That study's energy at a charge of +1 isn't plain r²SCAN's, whose self-interaction tends to spread a carrier. The trapped electron's energy is taken from its orbital, as calculated in the same structure without that carrier. Not all of that study's levels are settled.", "At a charge of +2, it has 4 O at 2.12 Å and 4 Ca at 2.53 Å. At a charge of 0, it has 4 O at 2.06 to 2.19 Å, and one O atom has moved 0.8 Å off its site.", "With self-interaction taken out, the study in r²SCAN traps an electron 1.23 eV from the conduction-band bottom, at a charge of +1. Methods can differ by half an eV or more on such a carrier, even on one structure.", "No run was made at a negative charge, since the search stops where PBEsol shows no level of the defect's own for more electrons, so such a state isn't ruled out.", "HSE06 often makes so wide a gap too narrow, by a few tenths of an eV or, in the widest, by over 2 eV, so levels may lie further from one edge or both than is given, and one just inside the true gap may be missed."], "on_the_method": {"known_error": "This sort of defect wasn't checked systematically, but donors' levels deeper than 0.1 eV were 0.3 eV from measured ones on average, and anion vacancies' 0.5 eV."}}, "run_times": {"this_property": ["Our DFT code, r²SCAN single point (20 atoms, 40 k-points): 22 s on 4 vCPUs (Intel Xeon).", "Our DFT code, HSE06 single point with band energies (20 atoms, 24 k-points, bands at 4 k-points): 3.2 min on 16 vCPUs (Intel Xeon).", "Our DFT code, r²SCAN single point with band energies (20 atoms, 75 k-points, bands at 4 k-points): 43 s on 4 vCPUs (Intel Xeon).", "Our DFT code, r²SCAN DFPT Γ-point phonons, permittivity and Born charges with their ground state (20 atoms, 40 k-points, further k-points of its own for the field's response): 29 s on 16 vCPUs (AMD EPYC).", "pydefect, finite-size charge corrections, 13 runs: 1 to 5 s each on 4 vCPUs (AMD EPYC), summing to 43 s.", "Its runs, timed or not, include those on the perfect crystal, and the semilocal search for the defect's structures."]}}